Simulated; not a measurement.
{"formula": "C2H6ClCuN7", "space_group": "P2_1/c", "property": "relaxed structure and formation energy", "method": {"name": "r²SCAN+rVV10", "program": "dft", "known_error": "On molecular and organic crystals with hydrogen in our tests, none with a Hubbard U, it put 14 formation energies 0.1 eV per atom below their measured enthalpies, and made volumes 5% too small, on average. Its competing phases and elements may have used any of our builds. Put on one zero, their energies agreed within 0.13 meV per atom in nine of ten, but about one magnetic run in fifty ended in another state."}, "notes": ["The hull is built from a list of measured and predicted phases of these elements, in the same method. Most of those were relaxed by a learned potential and then loosely by DFT, which in a few left the potential's cell as it was.", "In our tests the cohesive energies of 22 transition metals missed by 0.4 eV per atom on average, and a compound carries its elements' errors in proportion.", "The formation energy leaves out zero-point energy, which matters with so much hydrogen, and in our tests those of compounds rich in N–H bonds lay 0.06 to 0.19 eV per atom below their measured enthalpies.", "An organic compound can lie far above the hull and still keep, since its bonds change only over high barriers.", "The groups are judged by their atoms' distances, and leave out bonds to metals.", "A label such as C1 counts that element's sites, in the structure's order.", "The formation energy is relative to fcc Cu, graphite, N₂ molecules, H₂ molecules and Cl₂ molecules.", "Our list of phases has no other structure of this formula, so none was compared.", "r²SCAN makes azides too stable beside N₂. In our tests without dispersion, 11 metal azides all came out below their measured formation enthalpies (Gray and Waddington, 1956, Proc. R. Soc. Lond. A 235, 106), by 0.5 to 1.1 eV for each N₃ group. So an azide can seem stable though the real one would release energy by giving off N₂.", "r²SCAN binds monovalent Cu in halides too weakly against divalent Cu and the metal, by 0.3 to 0.5 eV for each Cu atom in our tests against measurement. So it makes the real CuCl, CuBr and CuI unstable, and halides with less Cu too stable.", "Its gap is called direct or indirect in the zone of the magnetic cell, which is twice as large as the crystal's primitive cell and folds its bands.", "Without a U, the gap in r²SCAN+rVV10 of a compound with moments on an open d shell can be several times too narrow.", "r²SCAN+rVV10 can choose the wrong magnetic order, or give one to a crystal that really has none."], "structure": {"cell": {"a": 5.421, "b": 11.106, "c": 12.211, "beta": 107.19}, "sites": [["Cu", "4e", 0.2469, 0.0697, 0.0067], ["C", "4e", 0.2141, 0.1317, 0.5433], ["C", "4e", 0.4261, 0.1799, 0.4994], ["N", "4e", 0.1244, 0.5613, 0.5928], ["N", "4e", 0.1712, 0.5422, 0.6946], ["N", "4e", 0.2205, 0.5253, 0.7911], ["N", "4e", 0.2504, 0.6671, 0.2114], ["N", "4e", 0.3423, 0.2127, 0.9272], ["N", "4e", 0.3265, 0.6139, 0.2962], ["N", "4e", 0.3987, 0.5583, 0.3837], ["H", "4e", 0.0379, 0.1145, 0.4741], ["H", "4e", 0.1914, 0.235, 0.8577], ["H", "4e", 0.2763, 0.0513, 0.5951], ["H", "4e", 0.4035, 0.7026, 0.9304], ["H", "4e", 0.4899, 0.1855, 0.897], ["H", "4e", 0.4791, 0.1082, 0.4491], ["Cl", "4e", 0.1254, 0.2394, 0.6367]], "relaxed_in": "r²SCAN+rVV10", "before_relaxation": {"source": "a measured one from the Crystallography Open Database", "space_group": "P2_1/c", "cell": {"a": 5.588, "b": 11.477, "c": 12.47, "beta": 107.19}, "sites": [["Cu", "4e", 0.2426, 0.0683, 0.0038], ["C", "4e", 0.2087, 0.1357, 0.5293], ["C", "4e", 0.4086, 0.1856, 0.4853], ["N", "4e", 0.1182, 0.5531, 0.5924], ["N", "4e", 0.1799, 0.5449, 0.694], ["N", "4e", 0.2424, 0.5382, 0.789], ["N", "4e", 0.2525, 0.6608, 0.2211], ["N", "4e", 0.3258, 0.2063, 0.9207], ["N", "4e", 0.3331, 0.6119, 0.3047], ["N", "4e", 0.4102, 0.5613, 0.3909], ["H", "4e", 0.0608, 0.1199, 0.4669], ["H", "4e", 0.1892, 0.2232, 0.8632], ["H", "4e", 0.2666, 0.0624, 0.5667], ["H", "4e", 0.444, 0.7021, 0.9522], ["H", "4e", 0.447, 0.1843, 0.8908], ["H", "4e", 0.4548, 0.1286, 0.4376], ["Cl", "4e", 0.1269, 0.2329, 0.626]]}}, "values": {"formation_energy_eV_per_atom": 0.071, "energy_above_hull_meV_per_atom": 399, "cohesive_energy_eV_per_atom": 3.96, "band_gap_eV": 1.12, "gap_is_direct": true, "least_direct_gap_eV": 1.12, "density_g_per_cm3": 2.15, "volume_Å3_per_atom": 10.33, "magnetic_order": "antiferromagnetic", "kind_of_order_is_decided_in_this_method": true, "net_moment_μB_per_formula_unit": 0.0, "covalent_groups_of_non_metals_per_formula_unit": {"C2H6ClN": 1, "N3": 2}, "dimensions_of_bonding": 1, "is_polar": false, "nearest_neighbours_Å": {"N–H": 1.02, "C–H": 1.09, "N–N": 1.14, "C–Cl": 1.81, "Cu–N": 1.99}, "neighbours": {"Cu": "5 N (4 at 1.99 to 2.02 and 1 at 2.38 Å) and 1 Cl at 2.84 Å [CuN₅Cl octahedron, uneven bonds, angles 79 to 97°; 3 more N at 2.74 to 2.84 Å]", "C1": "2 H at 1.09 Å (111° apart), 1 C at 1.50 Å and 1 Cl at 1.81 Å (C–C–Cl 111°)", "C2": "2 H at 1.09 Å (108° apart), 1 N at 1.47 Å and 1 C at 1.50 Å (N–C–C 112°)", "N1": "1 N at 1.21 Å and 2 Cu at 2.02 Å", "N2 and N6": "2 N at 1.14 to 1.21 Å (178 to 179° apart)", "N3 and N4": "1 N at 1.14 to 1.16 Å", "N5": "2 H at 1.02 Å (107° apart), 1 C at 1.47 Å and 1 Cu at 2.01 Å (C–N–Cu 115°)", "N7": "1 N at 1.20 Å and 2 Cu at 1.99 and 2.38 Å", "H1, H3, H4 and H6": "1 C at 1.09 Å", "H2": "1 N at 1.02 Å, facing 1 N at 2.54 Å (N–H···N 146°)", "H5": "1 N at 1.02 Å, facing 1 N at 2.48 Å (N–H···N 152°)", "Cl": "1 C at 1.81 Å and 1 Cu at 2.84 Å (C–Cl–Cu 90°)"}, "shortest_distances_of_other_pairs_Å": {"Cu–C": 2.96, "Cu–Cu": 3.05}, "lowest_mixture_of_other_formulas": [{"formula": "NH4Cl", "space_group": "P-43m", "share_of_atoms": 0.353, "formation_energy_eV_per_atom": -0.706, "structure_is_from": "the Materials Project"}, {"formula": "C3H6N6", "space_group": "P2_1/c", "share_of_atoms": 0.294, "formation_energy_eV_per_atom": -0.23}, {"formula": "N2", "space_group": "P4_2/mnm", "share_of_atoms": 0.235, "formation_energy_eV_per_atom": -0.047, "structure_is_from": "the Materials Project"}, {"formula": "C", "share_of_atoms": 0.059}, {"formula": "Cu", "share_of_atoms": 0.059}], "energy_above_that_mixture_meV_per_atom": 399}, "measured": ["Measured at an unlisted temperature: a = 5.588 Å, b = 11.477 Å, c = 12.470 Å and β = 107.19° (Shi et al., Crystal Growth & Design, 2012; COD 4506155). The relaxed volume is 8.1% smaller. In the measured cell, the relaxed fractional coordinates put every atom but H within 0.20 Å of its measured place, and every H within 0.37 Å. A measured place of H is often rough, above all where it was found with X-rays, which hardly see H and put it too near the atom that it is bonded to.", "Measured: volume 11.24 Å³/atom (293 K, diffraction)."], "notes_on_the_results": {"notes": ["DFT reaches this structure both by itself and after a learned potential has taken the relaxation's first steps. No distortion of lower symmetry was looked for, except any that an order of spins or orbitals brings, so the crystal may be unstable against one.", "Its volume ends 8% smaller than in the measured structure from which it began. The calculation leaves out thermal and zero-point expansion.", "Through its 5 N and 1 Cl, Cu shares edges with 2 Cu. That count leaves out C.", "The strongest bonds, judged by their lengths, form chains, and the shortest contact between those is H–H at 2.37 Å. Between atoms other than H it is C–N at 3.20 Å."]}, "run_times": {"relaxation_and_ground_state": ["The learned potential PET-MAD, first guess at the structure, which DFT may not use (68 atoms): 44 s on 4 vCPUs (AMD EPYC).", "r²SCAN+rVV10 single point, 19 runs: from 9 s (68 atoms, 12 k-points, light settings) to 29 s (136 atoms, 6 k-points, spin-polarised, light settings) on 16 vCPUs (AMD EPYC), summing to 5.8 min.", "r²SCAN+rVV10 relaxation, 8 runs (spin-polarised): from 49 s (68 atoms, 12 k-points, 10 steps) to 2.5 min (68 atoms, 72 k-points, 2 steps) on 16 vCPUs (AMD EPYC), summing to 11 min.", "r²SCAN+rVV10 single point with band energies, 3 runs (136 atoms, 36 k-points, spin-polarised): from 81 s (bands at 11 k-points) to 2.7 min (bands at 33 k-points) on 16 vCPUs (AMD EPYC), summing to 5.7 min.", "Together these used 5.9 vCPU-hours."]}}